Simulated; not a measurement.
{"formula": "K4AuICl2", "space_group": "P2/m", "property": "Bader charges", "method": {"name": "r²SCAN+rVV10, with Bader's analysis of the density", "program": "our DFT code", "known_error": "In our tests on over 100 crystals, our DFT code's and VASP's mean charges of an element differed by 0.01 e in the median, and by about 0.3 e at most, in perchlorates, where our DFT code's match a calculation with all the electrons."}, "notes": ["A Bader charge is not an oxidation state: in a salt it's usually smaller, and in an alloy it also counts how the atoms share the space.", "Our own script averages the atoms' charges, and gives any maximum of the density on a bond between two like atoms of a non-metal or metalloid to those atoms.", "The values leave out spin–orbit coupling.", "The remaining notes are on the crystal's structure and ground state.", "In our tests on compounds of Rh, Ir, Pd, Pt or Au with oxygen or a halogen, the gap in r²SCAN+rVV10 was typically 30 to 50% narrower than HSE06's, which may itself be too wide.", "With spin–orbit coupling a gap in r²SCAN+rVV10 is usually too narrow, so it needn't be nearer the real one than the gap without."], "structure": {"cell": {"a": 7.924, "b": 4.581, "c": 8.078, "beta": 109.14}, "sites": [["K", "2m", 0.2351, 0, 0.7235], ["K", "2n", 0.2511, 0.5, 0.2713], ["Au", "1a", 0, 0, 0], ["I", "1e", 0.5, 0.5, 0], ["Cl", "1f", 0, 0.5, 0.5], ["Cl", "1g", 0.5, 0, 0.5]], "relaxed_in": "r²SCAN+rVV10", "starting_structure": "a calculated one from the Alexandria database"}, "values": {"mean_charges_e": {"K": 0.83, "Au": -0.8, "I": -0.8, "Cl": -0.86}, "mean_basin_volumes_Å3": {"K": 21.9, "Au": 51.2, "I": 56.7, "Cl": 40.6}}, "ground_state": {"method": "r²SCAN+rVV10", "program": "our DFT code", "energy_above_hull_meV_per_atom": 51, "magnetic_order": "none"}, "run_times": {"this_property": ["Our DFT code, r²SCAN+rVV10 single point with Bader charges (8 atoms, 128 k-points): 47 s on 4 vCPUs (Intel Xeon)."]}}